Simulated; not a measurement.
{"formula": "La2NiAuZn", "space_group": "P2_1/m", "property": "relaxed structure and formation energy", "method": {"name": "r²SCAN", "program": "our DFT code", "known_error": "On alloys and other crystals with few anions or none in our tests, it missed measured formation enthalpies by 0.05 eV per atom and volumes by 1.5% on average. Its competing phases and elements may have used any of our builds. Put on one zero, their energies agreed within 0.13 meV per atom in nine of ten, but about one magnetic run in fifty ended in another state."}, "notes": ["A learned potential took the relaxation's first steps, and DFT finished it. No distortion of lower symmetry was looked for, except any that an order of spins or orbitals brings, so the crystal may be unstable against one.", "The values with spin–orbit coupling rest on a further run, with no atom moved. All the others leave it out. In our tests on six compounds, our DFT code and VASP differed by 0.01 eV per atom on average in the coupling's effect on the formation energy.", "The hull is built from a list of measured and predicted phases of these elements, in the same method. Most of those were relaxed by a learned potential and then loosely by DFT, which in a few left the potential's cell as it was.", "In our tests the cohesive energies of 22 transition metals missed by 0.4 eV per atom on average, and a compound carries its elements' errors in proportion.", "The states at the Fermi level are averaged over about 0.1 eV.", "A label such as La1 counts that element's sites, in the structure's order.", "Our list of phases has no other structure of this formula, so none was compared."], "structure": {"cell": {"a": 7.461, "b": 4.501, "c": 7.391, "beta": 112.13}, "sites": [["La", "2e", 0.0407, 0.25, 0.2102], ["La", "2e", 0.6473, 0.25, 0.3717], ["Ni", "2e", 0.0745, 0.25, 0.5905], ["Au", "2e", 0.6553, 0.25, 0.8347], ["Zn", "2e", 0.3229, 0.25, 0.9317]], "relaxed_in": "r²SCAN", "before_relaxation": {"source": "a calculated one from the Alexandria database", "space_group": "P2_1/m", "cell": {"a": 7.505, "b": 4.457, "c": 7.58, "beta": 112.32}, "sites": [["La", "2e", 0.0391, 0.25, 0.2115], ["La", "2e", 0.6457, 0.25, 0.3685], ["Ni", "2e", 0.0762, 0.25, 0.594], ["Au", "2e", 0.6621, 0.25, 0.8271], ["Zn", "2e", 0.3258, 0.25, 0.9341]]}}, "values": {"formation_energy_eV_per_atom": -0.551, "energy_above_hull_meV_per_atom": 25, "cohesive_energy_eV_per_atom": 4.03, "band_gap_eV": 0.0, "states_at_fermi_level_per_eV_per_atom": 0.87, "unenhanced_sommerfeld_coefficient_mJ_per_K2_per_mol_of_atoms": 2.05, "density_g_per_cm3": 8.65, "volume_Å3_per_atom": 22.99, "magnetic_order": "none", "formation_energy_with_spin_orbit_eV_per_atom": -0.564, "band_gap_with_spin_orbit_eV": 0.0, "states_at_fermi_level_with_spin_orbit_per_eV_per_atom": 0.84, "dimensions_of_bonding": 3, "is_polar": false, "nearest_neighbours_Å": {"Ni–Zn": 2.5, "La–Ni": 2.73, "Au–Zn": 2.8}, "neighbours": {"La1": "3 Ni (1 at 2.73 and 2 at 2.99 Å), 3 Au (1 at 3.16 and 2 at 3.30 Å), 3 Zn (2 at 3.37 and 1 at 3.46 Å) and 5 La (1 at 3.56, 2 at 3.70 and 2 at 3.82 Å)", "La2": "3 Ni (1 at 2.98 and 2 at 3.00 Å), 3 Au (2 at 3.15 and 1 at 3.40 Å), 3 Zn at 3.24 Å and 3 La (1 at 3.56 and 2 at 3.82 Å)", "Ni": "1 Zn at 2.50 Å, 2 Ni at 2.64 Å and 6 La at 2.73 to 3.00 Å", "Au": "3 Zn (2 at 2.80 and 1 at 2.83 Å) and 6 La at 3.15 to 3.40 Å", "Zn": "1 Ni at 2.50 Å, 3 Au (2 at 2.80 and 1 at 2.83 Å), 6 La (3 at 3.24, 2 at 3.37 and 1 at 3.46 Å) and 2 Zn at 3.33 Å [distorted cuboctahedron]"}, "lowest_mixture_of_other_formulas": [{"formula": "La2NiAu", "space_group": "Pnma", "share_of_atoms": 0.4, "formation_energy_eV_per_atom": -0.585, "structure_is_by_analogy": true}, {"formula": "LaNiZn2", "space_group": "Cmcm", "share_of_atoms": 0.4, "formation_energy_eV_per_atom": -0.406, "structure_is_by_analogy": true}, {"formula": "LaAu", "space_group": "Cmcm", "share_of_atoms": 0.2, "formation_energy_eV_per_atom": -0.9, "structure_is_from": "the Materials Project"}], "energy_above_that_mixture_meV_per_atom": 25}, "notes_on_the_results": {"notes": ["The formation energy is relative to double hcp La, ferromagnetic fcc Ni, fcc Au and hcp Zn.", "No lower state came from starting with parallel or opposed spins."]}, "run_times": {"relaxation_and_ground_state": ["The learned potential PET-OMat, first guess at the structure, which DFT may not use (10 atoms): 9 s on 4 vCPUs (Intel Xeon).", "Our DFT code, r²SCAN single point, 3 runs (10 atoms): from 15 s (144 k-points, light settings) to 21 s (160 k-points, light settings) on 4 vCPUs (AMD EPYC), summing to 57 s.", "Our DFT code, r²SCAN single point, 9 runs: from 10 s (10 atoms, 144 k-points, spin-polarised, light settings) to 29 s (20 atoms, 80 k-points, spin-polarised, light settings) on 16 vCPUs, summing to 2.7 min.", "Our DFT code, r²SCAN relaxation (10 atoms, 180 k-points, 7 steps): 20 s on 16 vCPUs (AMD EPYC).", "Our DFT code, r²SCAN single point with band energies (10 atoms, 210 k-points, bands at 297 k-points): 27 s on 16 vCPUs (AMD EPYC).", "Our DFT code, r²SCAN single point with density of states (10 atoms, 96 k-points, 768-point k-mesh for the density of states): 19 s on 16 vCPUs (AMD EPYC).", "Our DFT code, r²SCAN+SOC single point with density of states (10 atoms, 96 k-points, 768-point k-mesh for the density of states): 67 s on 16 vCPUs (AMD EPYC).", "Together these used 83 vCPU-minutes."]}}